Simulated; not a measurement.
{"formula": "K3AgMg2Cl9", "space_group": "C2/m", "property": "refractive index and optical absorption", "method": {"name": "r²SCAN+rVV10 by independent particles, moved to HSE06's gap, without excitons, local fields, phonons or spin–orbit coupling", "program": "dft", "known_error": "Our tests don't cover a spectrum that fails its checks."}, "notes": ["The remaining notes are on the crystal's structure and ground state.", "Without a U, the gap in r²SCAN+rVV10 of a compound with moments on an open d shell can be several times too narrow.", "r²SCAN+rVV10 can choose the wrong magnetic order, or give one to a crystal that really has none."], "caution": "Some of these results are doubtful; see the notes after them.", "values": {"refractive_index_at_589_nm": null, "onset_of_direct_absorption_at_1_per_μm_eV": null}, "structure": {"cell": {"a": 12.199, "b": 7.038, "c": 8.643, "beta": 92.31}, "sites": [["K", "2a", 0, 0, 0], ["K", "4i", 0.3405, 0, 0.3268], ["Ag", "2c", 0, 0, 0.5], ["Mg", "4i", 0.3297, 0, 0.8334], ["Cl", "2b", 0, 0.5, 0], ["Cl", "4e", 0.25, 0.25, 0], ["Cl", "4i", 0.1362, 0, 0.7076], ["Cl", "8j", 0.113, 0.2578, 0.3478]], "relaxed_in": "r²SCAN+rVV10", "starting_structure": "a calculated one from the Alexandria database"}, "ground_state": {"method": "r²SCAN+rVV10", "program": "dft", "energy_above_hull_meV_per_atom": 59, "magnetic_order": "antiferromagnetic"}, "notes_on_the_results": {"notes": ["The unshifted direct gap is under 0.15 eV. The dipoles grow as one over that gap, and a shift doesn't shrink them, so the absorption near the edge can be far too high. So none of the figures in these notes is given as a value.", "Optical spectrum by independent particles, in the DFT code with r²SCAN+rVV10, without excitons, local fields, phonons or spin–orbit coupling. Every transition is moved up by 0.81 eV, which makes the least direct gap 0.96 eV, as in HSE06. That is also its band gap.", "The transition across r²SCAN+rVV10's least direct gap is forbidden or nearly so: its Kane energy 2|p|²/m is under 0.01 eV. No transition at that point up to 3.0 eV higher has a mean Kane energy of 1 eV.", "Averaged over polarisations, absorption reaches 1 per μm (10⁴ cm⁻¹) at 1.17 eV, which is 0.21 eV above the band gap of 0.96 eV, and 10 per μm at 2.01 eV. At 589 nm (2.10 eV) it is 16 per μm.", "Some polarisation reaches 1 per μm at 0.96 eV, and at 1.22 eV all of them do, a spread of 0.27 eV. The first polarisation lies along b and the last at 29° from c, 90° apart. In between, the strongest absorption falls back to 0.70 per μm, at 1.12 eV.", "Up to 8 eV, the mean ε₂, smoothed by 0.1 eV, has peaks of 1.8 at 1.3 eV, 3.0 at 2.2 eV and 0.81 at 3.3 eV.", "With the ions held, the mean permittivity is 3.87 in the static limit, for a long-wave index of 1.97 and a birefringence of 0.288. At 589 nm the mean refractive index is 2.10 (1.66 along b, 2.08 at 9° from a and 2.50 nearly perpendicular to the ab plane), with a birefringence of 0.838. That photon's energy lies above the direct gap, so the index there is the real part of a complex one, and can change fast with the wavelength. The mean index doesn't rise from 656 nm to 486, where it is 2.08 and 1.36, so it has no Abbe number.", "Sunlight (AM1.5G) offers 50.6 mA/cm² above the band gap of 0.96 eV, of which a film 500 nm thick on a mirror, with no reflection at its front, absorbs 44.9. With only the radiative loss of a perfect absorber with that gap, the film's efficiency would be 27.5%.", "The shift exceeds the gap that it corrects, so the strength of the absorption near the edge is uncertain. In a magnet one shift for all transitions is crude, and those within an ion's own shell, which colour many such crystals, are missing.", "The remaining notes are on the crystal's structure and ground state.", "The crystal's relaxation began in space group P-3m1 with 15 atoms in the primitive cell, and didn't keep that symmetry.", "Against the structure on which the magnetic orders were first compared, the lowest one's relaxation strains the crystal by up to 2.2% and shifts atoms by up to 0.55 Å."]}, "run_times": {"this_property": ["HSE06 single point with band energies, 4 runs (60 atoms, 4 k-points, spin-polarised): from 60 s (bands at 2 k-points) to 5.1 min (bands at 10 k-points) on 32 vCPUs, summing to 12 min.", "PBEsol+U single point, 2 runs (60 atoms, 4 k-points, spin-polarised): 7 to 16 s each on 16 vCPUs.", "PBEsol+U search for the lowest filling of the orbitals (60 atoms, 4 k-points, spin-polarised, light settings): 53 s on 16 vCPUs (Intel Xeon).", "r²SCAN+rVV10 single point with independent-particle optics (60 atoms, 72 k-points, 527 bands, k·p interpolation between the k-points, spin-polarised): 8.0 min on 16 vCPUs (AMD EPYC).", "r²SCAN+rVV10 single point with independent-particle optics (60 atoms, 72 k-points, 1 k-point for the optics, 74 empty bands, spin-polarised): 25 min on 16 vCPUs (Intel Xeon).", "Together these used 15 vCPU-hours."]}}